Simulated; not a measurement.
{"formula": "Li3AlH6", "space_group": "P2_1/c", "property": "refractive index and optical absorption", "method": {"name": "r²SCAN by independent particles, moved to HSE06's gap, without excitons, local fields, phonons or spin–orbit coupling", "program": "dft", "known_error": "In our tests on 54 crystals with direct gaps over 1.2 eV, it missed the refractive index measured below the gap by 3% on average, while Abbe numbers were about a quarter too high, and absorption near the edge was often only half the measured."}, "notes": ["Coordinates of k are in the reciprocal axes of the conventional cell.", "The remaining notes are on the crystal's structure and ground state.", "The gap in r²SCAN is typically 20 to 30% too narrow, by our tests."], "caution": "The crystal's structure or ground state is in some doubt; see the notes after the results.", "values": {"refractive_index_at_long_wavelengths": 1.89, "electronic_permittivity": 3.58, "refractive_index_at_589_nm": 1.94, "refractive_index_at_589_nm_by_polarisation": {"along b": 1.92, "at 6° from a": 1.94, "nearly perpendicular to the ab plane": 1.96}, "birefringence_at_long_wavelengths": 0.032, "birefringence_at_589_nm": 0.036, "abbe_number": 25, "onset_of_direct_absorption_at_1_per_μm_eV": 5.33, "onset_above_band_gap_eV": 0.89, "onset_of_direct_absorption_at_10_per_μm_eV": 5.78, "direct_absorption_at_589_nm_per_μm": 0, "efficiency_of_an_ideal_solar_cell_0.5_μm_thick_by_direct_absorption_percent": 0.0}, "structure": {"cell": {"a": 4.714, "b": 4.943, "c": 8.404, "beta": 123.34}, "sites": [["Li", "2a", 0, 0, 0], ["Li", "4e", 0.2148, 0.0547, 0.7274], ["Al", "2d", 0.5, 0, 0.5], ["H", "4e", 0.1501, 0.1768, 0.4562], ["H", "4e", 0.2431, 0.7108, 0.414], ["H", "4e", 0.3958, 0.0737, 0.2711]], "relaxed_in": "r²SCAN", "starting_structure": "a calculated one from the Open Quantum Materials Database"}, "ground_state": {"method": "r²SCAN", "program": "dft", "energy_above_hull_meV_per_atom": 11, "magnetic_order": "none"}, "notes_on_the_results": {"notes": ["Every transition is moved up by 0.48 eV, which makes the least direct gap 4.87 eV, as in HSE06. The band gap in HSE06 is 4.45 eV, and without phonons nothing is absorbed between the two.", "The transition across r²SCAN's least direct gap, at a point near k = (0.5, 0.14, 0), is weak: its Kane energy 2|p|²/m is 0.01 eV, as a mean over polarisations. The first transition at that point whose mean Kane energy is 1 eV or more lies 1.29 eV higher.", "Direct absorption that is under 1 per μm, but can still matter in a thick piece, begins at the least direct gap of 4.87 eV.", "Some polarisation reaches 1 per μm at 5.21 eV, and at 5.39 eV all of them do, a spread of 0.18 eV. The first polarisation lies along b and the last at 6° from c, 90° apart.", "Up to 12 eV, the mean ε₂, smoothed by 0.1 eV, has a peak of 9.0 at 7.2 eV.", "The onsets share the error of HSE06's gap. In our tests on crystals other than halides to which it gave 4 to 6 eV, HSE06 missed 14 measured band gaps by 0.4 eV on average, nearly always too narrow, and 28 edges of absorption by as much, either way.", "The remaining notes are on the crystal's structure and ground state.", "The crystal lies 11 meV per atom above another structure of this formula, a measured one (COD 1531168) in space group R-3."]}, "run_times": {"this_property": ["HSE06 single point with band energies (20 atoms, 36 k-points, bands at 8 k-points): 7 s on 16 vCPUs (Intel Xeon).", "r²SCAN single point with independent-particle optics (20 atoms, 96 k-points, 48-point k-mesh for the optics, 62 bands, k·p interpolation between the k-points): 41 s on 4 vCPUs (Intel Xeon).", "r²SCAN single point with independent-particle optics (20 atoms, 96 k-points, 1 k-point for the optics, 30 empty bands): 13 s on 4 vCPUs (Intel Xeon).", "Together these used 5.5 vCPU-minutes."]}}